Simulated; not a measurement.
{"formula": "Mg3Au2Al", "space_group": "Ibam", "property": "plasma frequency and Fermi velocity", "method": {"name": "r²SCAN", "program": "The DFT code and BoltzTraP2 26.3.1", "known_error": "In our tests on 28 metals, its plasma frequencies missed the measured ones by 13% in the median and were mostly too high, most of all in the magnets Fe and FeSn, at 1.7 and 2.6 times the measured."}, "notes": ["BoltzTraP2 interpolated the bands from 2800 irreducible k-points. The sums over the Fermi surface are at 300 K, without spin–orbit coupling. The plasma frequency is Drude's, unscreened. All electrons are taken to have one mean free path λ, which isn't calculated. Correlations that make electrons heavier are left out."], "values": {"plasma_frequency_eV": 5.24, "rms_fermi_velocity_1e5_m_per_s": 7.85, "resistivity_times_mean_free_path_1e-16_ohm_m2": 15.1, "lowest_plasma_frequency_eV": 5.02, "highest_plasma_frequency_eV": 5.48, "resistivity_times_mean_free_path_along_best_axis_1e-16_ohm_m2": 13.7, "resistivity_times_mean_free_path_along_worst_axis_1e-16_ohm_m2": 16.3}, "structure": {"cell": {"a": 5.679, "b": 14.358, "c": 5.616}, "sites": [["Mg", "4a", 0, 0, 0.25], ["Mg", "8j", 0.2254, 0.184, 0], ["Au", "8j", 0.2292, 0.3768, 0], ["Al", "4b", 0.5, 0, 0.25]], "relaxed_in": "r²SCAN", "starting_structure": "a calculated one from the Alexandria database"}, "ground_state": {"method": "r²SCAN", "program": "dft", "energy_above_hull_meV_per_atom": 75, "magnetic_order": "none"}, "notes_on_the_results": {"notes": ["The plasma frequency is 5.48 eV along c, 5.22 along b and 5.02 along a, with a root mean square of 5.24. On their own k-mesh, these sums have 0.33 states per eV and atom at the Fermi level.", "The resistivity times λ is 13.7 × 10⁻¹⁶ Ω m² along c, 15.7 along a and 16.3 along b, with a harmonic mean of 15.1."]}, "run_times": {"this_property": ["r²SCAN single point with band energies, 11 runs (12 atoms, 200 k-points): from 10 s (bands at 65 k-points) to 31 s (bands at 1,024 k-points) on 16 vCPUs (AMD EPYC), summing to 3.7 min.", "BoltzTraP2, band interpolation and Boltzmann transport, 5 runs (12 atoms): from 7 s (6 bands, 152 irreducible k-points) to 49 s (6 bands, 2,800 irreducible k-points) on 4 vCPUs, summing to 87 s.", "Together these used 65 vCPU-minutes."]}}